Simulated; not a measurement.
{"material": "amorphous SiO₂/largely crystalline HfO₂ with an oxide layer of 75% Sn and 25% Ca", "family": "dipole layers between amorphous silica and largely crystalline hafnia", "design": {"dopant": "Ca", "codopant": "Sn", "share": 75}, "added_cations_1e14_per_cm2": {"Ca": 1.81, "Sn": 5.44}, "method": "Learned potentials made this structure. NEP89 quenched the two films, and PET-MAD relaxed them, and then, with every mass set to 25 u, melted the middle of the stack at 5000 K, held it at 3200 K for 4.5 ps, cooled it to 1400 K in 9 ps and then to 100 K, and relaxed it. r²SCAN at 500 eV (PAW, Γ point, dipole correction) then relaxed it for up to 12 steps, towards 0.12 eV/Å. Atoms tagged 0 stayed where the potentials put them, and those tagged 2 moved as one body. The undoped stacks' and crystalline oxides' values were calculated beforehand in the DFT code, with the same PAW files. A threshold shift is the vacuum step of a blank, which is the same stack with a layer of HfO₂, less this stack's.", "check_against_measurements": "This method missed its check: for six elements, differences between mean shifts were 0.32 V off, where 0.25 was allowed and predicting no change gives 0.44. That supports a large change's direction, and not its size. The other quantities are unchecked. No measured shift was compared for Ca. No measured shift was compared for Sn.", "limits": "There is no silicon channel, gate metal or fixed charge, and the layer was put at the interface by hand. The potentials have no explicit long-range electrostatics. PET-MAD's energies favour large dipoles more than r²SCAN's do, so it probably exaggerates differences between layers. The slab's free faces can set its gap. The melt's height is fixed by an assumed volume for each oxide, which the added thickness mostly repeats.", "note": "This is one small glass. Its step scatters from glass to glass by 0.6 to 1.2 V, depending on the layer, so only the mean of many is a prediction. A state's shares are as the DFT code divides it among the atoms, and another division would give other shares.", "zero_of_the_shifts": "The blank only adds HfO₂ to HfO₂, which should shift nothing, yet its vacuum step lies 0.26 ± 0.05 V from that of the stack with no layer, for an unknown cause. So the zero of these shifts is unsure by about that much, and those from the blank were mostly more negative than the measured ones. This layer's mean shift is negative from the blank and positive from the stack with no layer, so the calculation doesn't show which way it moves a threshold.", "threshold_shift_of_all_cells_V": {"mean": -0.205, "standard_error": 0.081, "cells": 120, "mean_from_the_stack_with_no_layer": 0.043}, "r2SCAN": {"vacuum_step_hafnia_less_silica_eV": -1.59, "slab_gap_eV": 2.957, "highest_filled_state_shares": {"O": 0.93, "Si": 0.04, "Hf": 0.0, "Ca": 0.02, "Sn": 0.0}, "lowest_empty_state_shares": {"O": 0.6, "Si": 0.02, "Hf": 0.09, "Ca": 0.01, "Sn": 0.29}, "threshold_shift_V": -0.085, "largest_force_left_eV_per_angstrom": 1.468, "dopants": {"Ca": {"effective_coordination_number": 3.73, "oxygen_bond_angstrom": 2.283, "share_of_its_oxygens_on_Si": 0.67, "share_of_its_oxygens_on_Hf": 0.56}, "Sn": {"effective_coordination_number": 5.21, "oxygen_bond_angstrom": 2.043, "share_of_its_oxygens_on_Si": 0.28, "share_of_its_oxygens_on_Hf": 0.68}}, "Si_O_Si_bridges": 41, "oxygens_on_one_Si": 14, "O_O_bonds": 0}, "structure_from_the_learned_potentials": {"cell_angstrom": [10.5, 10.5, 29.0], "elements": "O O O Si O O O Si Si Si O O O O Si O O O O O O O O O O Si Si O O O Si Si O Si O O Si O O O Si Si Si O Si O O Si O O O O O O O O Si O Si O O Si Si O Si O Si Si O Si O O O Hf O O Hf O O Hf O O O Hf O O Hf Hf Hf O O Hf Hf O O O Hf Hf O O O O O O O Hf O Hf Hf Hf O O O O O O O Hf O O Hf O O Hf O Hf O O O Hf Hf O Hf O O O O O O O O Hf Hf O O O Ca O O O O Sn Sn O Sn O Sn Sn O O O Sn Ca O O O", "tags": "1001110110101101100000101001101011100010000010100111001000101100001101112212211111121222211122112122221221111212122211112211211111112121122221211111111111111111111111", "positions_angstrom": [[6.579, 9.008, 12.357], [8.244, 7.063, 5.054], [1.873, 1.411, 6.873], [2.376, 2.813, 11.078], [10.39, 5.302, 13.552], [2.473, 6.323, 10.014], [1.326, 9.439, 7.142], [7.356, 5.414, 11.093], [10.02, 2.856, 9.471], [7.905, 9.722, 8.349], [3.06, 1.039, 14.013], [9.821, 8.393, 6.332], [8.677, 7.301, 13.821], [9.984, 9.669, 13.958], [4.308, 3.884, 6.262], [2.858, 1.266, 11.085], [6.008, 2.862, 9.701], [9.495, 9.501, 8.679], [7.973, 9.884, 5.138], [5.726, 4.216, 5.539], [7.394, 2.097, 5.406], [3.8, 10.243, 7.367], [0.938, 10.185, 11.762], [7.485, 3.846, 7.455], [7.324, 5.523, 9.454], [7.238, 3.66, 5.842], [0.405, 1.994, 6.622], [0.888, 2.868, 10.387], [7.289, 3.826, 11.689], [1.698, 5.361, 7.609], [3.067, 7.76, 16.422], [2.68, 9.256, 7.99], [3.533, 3.741, 10.376], [2.388, 10.232, 11.062], [8.933, 9.735, 11.536], [7.784, 0.582, 7.468], [1.443, 4.853, 6.078], [3.001, 4.612, 5.568], [8.698, 2.186, 10.152], [8.394, 4.509, 5.064], [8.338, 4.94, 8.313], [3.43, 1.327, 7.262], [1.965, 6.646, 8.548], [0.536, 7.417, 8.605], [7.348, 9.973, 11.333], [4.382, 4.26, 7.866], [9.578, 4.374, 9.204], [0.031, 8.687, 7.734], [7.431, 8.528, 7.31], [2.414, 9.663, 9.553], [4.424, 8.304, 17.148], [3.4, 9.315, 11.962], [0.649, 3.451, 5.985], [0.347, 5.81, 5.275], [7.064, 9.705, 9.724], [4.195, 2.248, 6.175], [9.213, 5.822, 5.59], [9.158, 5.789, 7.217], [7.197, 2.448, 10.75], [9.852, 1.128, 5.742], [4.58, 7.692, 13.723], [10.229, 9.321, 12.386], [8.248, 0.815, 5.914], [3.086, 7.684, 7.929], [8.273, 8.459, 5.895], [10.147, 2.132, 8.018], [9.691, 6.53, 12.787], [4.512, 3.263, 9.17], [3.798, 1.894, 8.734], [3.686, 2.492, 13.584], [0.156, 7.733, 12.257], [6.151, 6.271, 11.731], [9.104, 1.116, 21.671], [5.18, 9.952, 22.371], [10.481, 2.709, 19.817], [3.907, 2.81, 23.569], [5.38, 6.273, 22.059], [7.059, 8.139, 15.5], [9.395, 8.01, 21.234], [8.92, 4.056, 19.432], [8.637, 3.232, 15.01], [6.908, 9.118, 18.327], [9.914, 4.273, 17.595], [2.8, 7.835, 23.315], [10.23, 1.455, 17.14], [1.012, 4.486, 21.876], [5.274, 2.74, 22.029], [7.734, 1.073, 23.207], [0.342, 6.482, 21.859], [2.036, 7.712, 17.778], [8.78, 5.998, 11.569], [6.836, 0.419, 19.51], [2.56, 4.489, 23.178], [3.361, 9.79, 23.764], [8.846, 3.871, 21.427], [7.171, 6.817, 21.01], [10.442, 2.684, 22.136], [3.63, 1.197, 18.893], [5.979, 8.221, 22.86], [6.828, 6.06, 23.556], [3.766, 4.393, 21.533], [6.294, 4.458, 21.652], [1.782, 6.46, 20.15], [8.694, 9.594, 23.169], [1.106, 8.43, 22.406], [6.507, 7.32, 13.617], [8.96, 10.159, 19.619], [1.077, 2.757, 18.114], [6.359, 3.498, 14.314], [7.955, 7.694, 22.73], [2.654, 2.85, 19.593], [9.103, 2.743, 23.688], [5.369, 2.309, 19.766], [1.429, 2.819, 23.741], [1.53, 6.244, 23.62], [1.084, 0.827, 22.2], [6.787, 9.358, 20.792], [7.98, 8.058, 19.654], [7.984, 10.426, 16.148], [4.396, 4.466, 17.903], [10.191, 9.923, 21.607], [3.834, 7.863, 21.657], [1.741, 0.622, 18.3], [3.164, 4.915, 19.639], [6.118, 0.13, 23.946], [3.097, 8.129, 19.649], [9.584, 7.961, 18.36], [4.02, 9.872, 19.698], [0.141, 9.386, 16.482], [0.336, 6.365, 18.154], [0.081, 9.898, 18.392], [1.83, 4.814, 18.039], [7.866, 4.386, 23.054], [2.639, 8.951, 15.34], [6.397, 1.011, 21.642], [9.826, 5.8, 19.831], [2.967, 2.302, 17.078], [6.628, 2.825, 23.537], [9.258, 6.119, 23.066], [3.784, 1.013, 21.693], [3.985, 6.101, 23.578], [9.13, 8.613, 15.45], [2.659, 1.209, 23.339], [6.476, 2.798, 16.255], [5.33, 10.432, 14.976], [10.066, 6.543, 16.192], [1.53, 0.57, 15.705], [7.808, 2.147, 18.523], [5.48, 0.682, 17.889], [1.086, 9.227, 19.988], [4.385, 6.499, 19.741], [5.994, 9.534, 16.591], [6.043, 3.38, 18.151], [2.54, 3.232, 12.658], [10.082, 4.667, 15.41], [6.937, 1.059, 11.547], [3.066, 4.286, 16.333], [3.95, 9.601, 13.887], [6.482, 5.365, 14.289], [5.206, 2.465, 13.007], [1.216, 3.577, 15.742], [8.375, 1.832, 16.519], [3.876, 6.96, 11.468], [3.038, 6.245, 15.837], [7.226, 4.807, 18.723], [4.157, 3.565, 14.805]]}, "structure_after_r2SCAN": {"cell_angstrom": [10.5, 10.5, 29.0], "elements": "O O O Si O O O Si Si Si O O O O Si O O O O O O O O O O Si Si O O O Si Si O Si O O Si O O O Si Si Si O Si O O Si O O O O O O O O Si O Si O O Si Si O Si O Si Si O Si O O O Hf O O Hf O O Hf O O O Hf O O Hf Hf Hf O O Hf Hf O O O Hf Hf O O O O O O O Hf O Hf Hf Hf O O O O O O O Hf O O Hf O O Hf O Hf O O O Hf Hf O Hf O O O O O O O O Hf Hf O O O Ca O O O O Sn Sn O Sn O Sn Sn O O O Sn Ca O O O", "tags": "1001110110101101100000101001101011100010000010100111001000101100001101112212211111121222211122112122221221111212122211112211211111112121122221211111111111111111111111", "positions_angstrom": [[6.638, 9.072, 12.271], [8.244, 7.063, 5.054], [1.873, 1.411, 6.873], [2.246, 2.889, 11.021], [10.35, 5.414, 13.339], [2.457, 6.361, 10.018], [1.326, 9.439, 7.142], [7.191, 5.486, 11.022], [9.934, 2.851, 9.449], [7.905, 9.722, 8.349], [2.911, 1.161, 13.83], [9.821, 8.393, 6.332], [8.593, 7.278, 13.787], [9.797, 9.705, 13.818], [4.308, 3.884, 6.262], [2.774, 1.357, 11.041], [5.928, 2.973, 9.719], [9.495, 9.501, 8.679], [7.973, 9.884, 5.138], [5.726, 4.216, 5.539], [7.394, 2.097, 5.406], [3.8, 10.243, 7.367], [0.961, 10.248, 11.85], [7.485, 3.846, 7.455], [7.261, 5.503, 9.401], [7.238, 3.66, 5.842], [0.405, 1.994, 6.622], [0.757, 2.845, 10.388], [7.2, 3.912, 11.71], [1.698, 5.361, 7.609], [3.004, 7.939, 15.918], [2.68, 9.256, 7.99], [3.399, 3.786, 10.303], [2.353, 10.317, 10.999], [8.923, 10.041, 11.378], [7.784, 0.582, 7.468], [1.443, 4.853, 6.078], [3.001, 4.612, 5.568], [8.578, 2.241, 10.113], [8.394, 4.509, 5.064], [8.338, 4.94, 8.313], [3.43, 1.327, 7.262], [1.965, 6.646, 8.548], [0.536, 7.417, 8.605], [7.304, 10.098, 11.253], [4.382, 4.26, 7.866], [9.553, 4.387, 9.214], [0.031, 8.687, 7.734], [7.431, 8.528, 7.31], [2.301, 9.731, 9.511], [4.3, 8.656, 16.644], [3.434, 9.417, 11.806], [0.649, 3.451, 5.985], [0.347, 5.81, 5.275], [7.022, 9.767, 9.678], [4.195, 2.248, 6.175], [9.213, 5.822, 5.59], [9.158, 5.789, 7.217], [7.1, 2.531, 10.742], [9.852, 1.128, 5.742], [4.561, 7.937, 13.668], [10.11, 9.43, 12.25], [8.248, 0.815, 5.914], [3.086, 7.684, 7.929], [8.273, 8.459, 5.895], [10.147, 2.132, 8.018], [9.565, 6.62, 12.644], [4.441, 3.293, 9.167], [3.798, 1.894, 8.734], [3.511, 2.641, 13.46], [-0.054, 7.846, 12.039], [5.975, 6.33, 11.636], [8.513, 1.561, 21.249], [4.589, 10.398, 21.949], [9.951, 3.173, 19.52], [3.315, 3.255, 23.147], [4.788, 6.718, 21.637], [6.929, 8.419, 15.338], [8.9, 8.422, 20.846], [8.486, 4.551, 18.994], [8.47, 3.371, 14.623], [6.482, 9.472, 18.168], [9.365, 4.09, 17.08], [2.208, 8.281, 22.893], [10.096, 1.604, 16.734], [0.421, 4.931, 21.454], [4.682, 3.185, 21.607], [7.142, 1.518, 22.785], [-0.249, 6.928, 21.437], [2.061, 7.864, 17.282], [8.582, 6.129, 11.486], [6.702, 0.714, 19.29], [1.968, 4.934, 22.756], [2.769, 10.236, 23.342], [8.263, 4.351, 20.994], [6.664, 7.18, 20.597], [9.85, 3.129, 21.714], [3.168, 1.632, 18.863], [5.388, 8.667, 22.438], [6.237, 6.506, 23.134], [3.175, 4.838, 21.111], [5.703, 4.904, 21.23], [1.489, 6.667, 19.719], [8.102, 10.04, 22.747], [0.514, 8.876, 21.984], [6.437, 7.47, 13.524], [8.715, 10.461, 19.246], [0.669, 3.063, 17.854], [6.216, 3.668, 14.035], [7.364, 8.14, 22.308], [2.062, 3.347, 19.4], [8.511, 3.188, 23.266], [4.64, 3.044, 19.51], [0.838, 3.264, 23.319], [0.939, 6.69, 23.198], [0.492, 1.272, 21.778], [6.626, 9.715, 20.591], [7.637, 8.235, 19.234], [7.836, 10.755, 16.163], [4.045, 4.768, 17.471], [9.6, 10.368, 21.185], [3.242, 8.308, 21.235], [1.146, 1.09, 18.818], [2.818, 5.206, 19.18], [5.526, 0.575, 23.524], [2.903, 8.405, 19.171], [8.884, 8.256, 17.538], [3.642, 10.203, 19.42], [0.156, 9.516, 16.202], [0.278, 7.13, 17.954], [-0.208, 10.362, 17.934], [1.317, 5.173, 17.603], [7.275, 4.832, 22.632], [2.433, 9.069, 14.835], [5.806, 1.457, 21.22], [9.352, 6.386, 19.334], [2.584, 2.496, 17.083], [6.036, 3.271, 23.115], [8.667, 6.564, 22.644], [3.192, 1.459, 21.271], [3.394, 6.546, 23.156], [8.999, 8.508, 15.462], [2.068, 1.655, 22.917], [6.331, 3.025, 15.966], [5.299, 10.816, 14.676], [10.063, 6.673, 15.942], [0.832, 0.459, 14.624], [7.494, 2.476, 18.33], [5.234, 1.188, 17.798], [0.662, 8.849, 19.055], [4.131, 6.814, 19.481], [5.879, 9.968, 16.335], [5.619, 3.534, 17.792], [2.315, 3.357, 12.583], [9.894, 4.806, 15.181], [6.814, 1.146, 11.53], [2.722, 4.512, 16.012], [3.921, 9.836, 13.711], [6.309, 5.515, 14.158], [4.96, 2.652, 12.754], [1.024, 3.717, 15.384], [8.213, 2.208, 16.339], [3.698, 6.934, 11.61], [2.954, 6.419, 15.36], [6.757, 5.072, 18.234], [3.969, 3.651, 14.693]]}, "run_times": ["melt and quench of 2 cells with the learned potential PET-MAD, 64 runs (166 atoms): 2,030 to 5,473 s each on 4 vCPUs (AMD EPYC, Intel Xeon).", "r²SCAN relaxation, 126 runs (166 atoms): 122 to 878 s each on 16 vCPUs (AMD EPYC, Intel Xeon).", "HSE06 single point, 4 runs (166 atoms): 543 to 712 s each on 16 vCPUs (AMD EPYC, Intel Xeon)."]}